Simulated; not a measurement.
{"reaction": "[Ni(H₂O)₆]²⁺ + C₂H₄NO₂⁻ ⇌ [Ni(C₂H₄NO₂)(H₂O)₄]⁺ + 2 H₂O", "what": "Binding of C₂H₄NO₂⁻, to give Ni(II) with 1 × glycinate, at a net charge of +1", "ligand": {"name": "glycinate", "as_a_neutral_molecule": "C₂H₅NO₂", "SMILES_without_its_movable_protons,_and_with_its_donors_numbered": "[NH2:1]CC([O-:2])=[O:3]"}, "about": "An equilibrium in water at 25 °C and infinite dilution, of the sort that decides what wet etches, cleans and polishes dissolve and keep in solution. A complex here has one central atom, and is given in its lowest form found, with whatever number of bound waters that has. Ions and ligands are crossed to fill series, so many of these species would really precipitate, polymerise or react further, or form too slowly to be seen, and none of that is considered.", "series": ["Binding of C₂H₄NO₂⁻, to give M(II) with 1 × glycinate, at a net charge of +1", "Binding of L, with a charge of −1, to give Ni(II) with 1 × L, at a net charge of +1", "Binding of C₂H₄NO₂⁻, to give Ni(II) with n × glycinate, at a net charge of +2 − n"], "method": {"solvent": "There are two models of the water, both inside a continuum. The fuller one gives each solute 12 explicit outer waters, beyond any that are bound to its centre. The other has no outer waters. The continuum has no hydrogen bonds, and hydrates small or highly charged ions too weakly, so without outer waters a reaction that neutralises charge is often too favourable by many powers of ten.", "structures": "The learned potential OrbMol-v2, with a cheap continuum and corrections from DFT, searched the number of bound waters, the donors, the protons' places, the shape and the conformation. The lowest forms were then relaxed in B3LYP-D4 by PySCF, in C-PCM water with SMD's radii, with def2-SVP on H to F, def2-TZVP on heavier atoms (less the main groups' f functions), and diffuse functions on N, chalcogens and halogens. They were ranked by their free energy in ωB97M-V, the main method, less 8 kJ/mol for each bound water, which is our estimate of its gain from outer waters. The lowest was given outer waters, as were any close second and any likely form with one or two more bound waters, which may last only among outer ones. The lowest of those was then taken, by that method and the potential's vibrations, or by DFT's own where those were in doubt. It's used in every method. The model with no outer waters uses the form from which that cluster was begun, which needn't be its own lowest. Except under its clusters, a species is described below as it is with no outer waters.", "outer_waters": "The learned potential searched about 250 arrangements of the outer waters on that form, and B3LYP-D4 relaxed the whole of the likeliest cluster in which the solute keeps its protons and ligands. Its vibrations are from one-sided differences of DFT's forces, less the potential's estimate of their anharmonic error. A solute X has the chemical potential of X(H₂O)₁₂, less that of (H₂O)₁₂ at a twelfth of the liquid's concentration. One minimum so stands for the liquid's many arrangements. Bound waters may come off as it relaxes, which leaves more than 12 outer ones, and those further ones are subtracted at water's own chemical potential. The solute's conformation isn't searched again among the waters, so it may keep an inner hydrogen bond that they would really open. A free ligand, or an ion with only water's ligands, usually has the mean of two or three independent searches. Any CCSD(T) value with outer waters is ωB97M-V's, plus what CCSD(T) changes in the reaction without them, in which each proton is for this counted as H₃O⁺ less H₂O. There is none if a species has another form among the waters.", "free_energies": "All methods share the terms for nuclear motion: a rigid rotor with B3LYP-D4's unscaled harmonic vibrations, from differences of its forces, with Grimme's free-rotor entropy for modes under about 100 cm⁻¹. Small imaginary wavenumbers, which waters' nearly free turns often give, count as real. The terms include the spin's multiplicity and the symmetry number, which for a complex and its clusters is that of its donors on the nearest ideal polyhedron, halved if it's chiral and its ligand isn't. A linear complex has the whole molecule's, if that is larger. Other forms, conformers and orbital degeneracy aren't counted. Solutes are at 1 mol/L, and water is the pure liquid.", "energies": "Final energies are single points by PySCF, in the def2-TZVPD basis with density fitting, in SMD's continuum of water at 25 °C, with SMD18's radii for Br and I and at least 2 Å for each metal. Elements past Kr have def2's scalar-relativistic core potentials, and there is no other relativity, no spin–orbit coupling and no counterpoise correction. The second continuum is C-PCM, with 1.2 times the van der Waals radii (1.32 Å for H, and at least 2.4 Å for metals) and no surface tensions. The values in a vacuum are on the same structures. There most ions with two or more negative charges don't bind their last electrons, which only the basis holds in. Open shells are unrestricted. Several fillings of the centre's open shell were tried where its levels lie close. ", "water": "With outer waters, a water molecule's chemical potential is the step from (H₂O)₁₂ to (H₂O)₁₃, by the means of about 16 searches of each. Without them, it's that of one molecule in the continuum, at 55.34 mol/L.", "properties": "Charges, spins and Wiberg's bond orders are of ωB97M-V's orbitals in SMD, in intrinsic atomic orbitals that are built on the free atoms' Hartree–Fock orbitals. The frontier levels are that calculation's too, where the lowest empty one is often a diffuse state, and the dipole is about the centre of mass.", "tests": "Of 464 species that were searched again with twice the starts, 13 came out over 14 kJ/mol lower with outer waters, which is 2.5 powers of ten in a constant, and 13 as much higher. The largest fall was 25 kJ/mol. Of 925 searches of outer waters on ions that had several, 1 ended over 25 kJ/mol above their middle one, or the lower of two. Such a stray is left out, but wouldn't be noticed in a complex with a ligand, which nearly always has only one. In 189 reactions with no outer waters, ωB97M-V/def2-QZVPPD was 2.9 kJ/mol from the main method on average (4.2% of their free energies' mean size). In 189 reactions with no outer waters, ωB97M-V by Psi4 was 0.9 kJ/mol from the main method on average (1.3% of their free energies' mean size).", "runs": "The runs below include those on rival forms, whose warnings needn't apply to the forms that are used."}, "results": [{"model": "with 12 outer waters", "equation": "[Ni(H₂O)₆]²⁺ + C₂H₄NO₂⁻ ⇌ [Ni(C₂H₄NO₂)(H₂O)₄]⁺ + 2 H₂O", "known_error": "Against 553 binding constants that were measured, or follow from measured constants, ωB97M-V's values with 12 outer waters were 2.5 powers of ten off on average (50% of their mean size), with a mean error of +1.8. The other methods' average misses were: PBE0-D3(BJ) 3.3, r²SCAN-D4 2.9, CCSD(T) 2.5 (on 131). Between like-charged cases that differ only in the ion or the ligand, the 2741 changes were off by 67% of their measured mean size, and 92% of the 1754 of a power of ten or more had the right sign. Within one oxidation state, the 2708 changes were off by 67% of their measured mean size, and 92% of the 1736 of a power of ten or more had the right sign. The check of ωB97M-V, whose marks were 2 powers of ten, 50% and 85%, was missed. For the 172 with a ligand that we class, like this one, as binding by two donors, the mean error was +2.3, with a standard deviation of 1.8. For the 137 with this case's charges, the mean error was +1.3, with a standard deviation of 2.0. For the 43 with this ion, the mean error was +3.4, with a standard deviation of 2.5. For the 20 with this ligand, the mean error was +0.5, with a standard deviation of 1.9.", "scatter": "Independent searches of one solute's outer waters scatter by about 6 kJ/mol, which here is a standard deviation of about 1.3 in the value.", "log₁₀ K of binding": {"ωB97M-V": 9.5, "PBE0-D3(BJ)": 10.1, "r²SCAN-D4": 9.2}, "agreement": "The 3 methods agree in sign, and span 0.9, or 9% of ωB97M-V's value. They share the structures and the model of the water, whose errors aren't in that spread."}, {"model": "with no outer waters", "equation": "[Ni(H₂O)₆]²⁺ + C₂H₄NO₂⁻ ⇌ [Ni(C₂H₄NO₂)(H₂O)₄]⁺ + 2 H₂O", "known_error": "Against 553 binding constants that were measured, or follow from measured constants, ωB97M-V's values with no outer waters were 9.3 powers of ten off on average (185% of their mean size), with a mean error of +9.3. The other methods' average misses were: PBE0-D3(BJ) 10.0, r²SCAN-D4 10.1, LC-ωPBE-D3(BJ) 10.4, CCSD(T) 9.1 (on 188). Between like-charged cases that differ only in the ion or the ligand, the 2741 changes were off by 121% of their measured mean size, and 93% of the 1754 of a power of ten or more had the right sign. Within one oxidation state, the 2708 changes were off by 120% of their measured mean size, and 93% of the 1736 of a power of ten or more had the right sign. The check of ωB97M-V, whose marks were 2 powers of ten, 50% and 85%, was missed. For the 172 with a ligand that we class, like this one, as binding by two donors, the mean error was +9.8, with a standard deviation of 4.6. For the 137 with this case's charges, the mean error was +7.7, with a standard deviation of 4.2. For the 43 with this ion, the mean error was +9.3, with a standard deviation of 5.4. For the 20 with this ligand, the mean error was +7.0, with a standard deviation of 3.0.", "log₁₀ K of binding": {"ωB97M-V": 15.3, "PBE0-D3(BJ)": 16.0, "r²SCAN-D4": 15.8, "LC-ωPBE-D3(BJ)": 17.1}, "agreement": "The 4 methods agree in sign, and span 1.8, or 12% of ωB97M-V's value. They share the structures and the model of the water, whose errors aren't in that spread.", "in_another_continuum": {"ωB97M-V in C-PCM": 20.0}}], "free_energy's_parts_kJ_per_mol": {"ωB97M-V energy in a vacuum": -830.5, "ωB97M-V SMD solvation": 758.6, "B3LYP-D4 nuclear motion, with spin and symmetry": -15.3, "total with no outer waters": -87.2, "ωB97M-V change to the model with outer waters": 32.9, "total with 12 outer waters": -54.3}, "species": [{"species": "[Ni(H₂O)₆]²⁺", "spin": "triplet", "spins_tried": ["triplet"], "ωB97M-V_⟨S²⟩": 2.003, "coordination_number": 6, "shape": "octahedral", "bonds_to_the_centre": [{"donor": "H₂O", "B3LYP-D4_lengths_Å": [2.083, 2.084, 2.085, 2.086, 2.086, 2.088], "ωB97M-V_bond_orders": [0.17, 0.17, 0.17, 0.17, 0.17, 0.16]}], "ωB97M-V_charges_e": {"Ni": 1.42, "H₂O, on average": 0.1}, "ωB97M-V_spin_on_the_centre": 1.78, "most_positive_proton": {"on": "O", "ωB97M-V_charge_e": 0.436, "B3LYP-D4_bond_length_Å": 0.972}, "ωB97M-V_levels_eV": {"highest filled": -11.33, "lowest empty": 0.349}, "ωB97M-V_dipole_D": 3.65, "ωB97M-V_SMD_solvation_energy_kJ_per_mol": -916.6, "B3LYP-D4_zero_point_energy_kJ_per_mol": 390.5, "B3LYP-D4_symmetric_stretch_of_the_bonds_to_the_centre_cm⁻¹": 361, "symmetry_number": 24, "searched": {"relaxations by the learned potential": 264, "constitutions ranked by DFT": 7, "forms that DFT began to relax": 5}, "its_clusters_with_outer_waters": [{"hydrogen_bonds_given_to_the_outer_waters": 12, "hydrogen_bonds_taken_from_them": 6, "ωB97M-V_charge_on_them_e": 0.51, "B3LYP-D4_bonds_to_the_centre_Å": {"H₂O": [2.1, 2.103, 2.104, 2.112, 2.113, 2.114]}, "ωB97M-V_chemical_potential_less_that_with_no_outer_waters_kJ_per_mol": -19.2}, {"hydrogen_bonds_given_to_the_outer_waters": 12, "hydrogen_bonds_taken_from_them": 5, "ωB97M-V_charge_on_them_e": 0.55, "B3LYP-D4_bonds_to_the_centre_Å": {"H₂O": [2.098, 2.099, 2.101, 2.102, 2.119, 2.124]}, "ωB97M-V_chemical_potential_less_that_with_no_outer_waters_kJ_per_mol": -19.9}, {"hydrogen_bonds_given_to_the_outer_waters": 12, "hydrogen_bonds_taken_from_them": 5, "ωB97M-V_charge_on_them_e": 0.56, "B3LYP-D4_bonds_to_the_centre_Å": {"H₂O": [2.079, 2.094, 2.108, 2.108, 2.121, 2.14]}, "ωB97M-V_chemical_potential_less_that_with_no_outer_waters_kJ_per_mol": -19.3}]}, {"species": "C₂H₄NO₂⁻", "spin": "singlet", "most_positive_proton": {"on": "N", "ωB97M-V_charge_e": 0.298, "B3LYP-D4_bond_length_Å": 1.021}, "ωB97M-V_most_negative_donor's_charge_e": -0.8, "ωB97M-V_levels_eV": {"highest filled": -9.152, "lowest empty": 1.204}, "ωB97M-V_dipole_D": 8.14, "ωB97M-V_SMD_solvation_energy_kJ_per_mol": -314.9, "B3LYP-D4_zero_point_energy_kJ_per_mol": 174.2, "symmetry_number": 1, "searched": {"relaxations by the learned potential": 132, "constitutions ranked by DFT": 1, "forms that DFT began to relax": 1}, "its_clusters_with_outer_waters": [{"hydrogen_bonds_given_to_the_outer_waters": 0, "hydrogen_bonds_taken_from_them": 6, "ωB97M-V_charge_on_them_e": -0.44, "ωB97M-V_chemical_potential_less_that_with_no_outer_waters_kJ_per_mol": -21.5}, {"hydrogen_bonds_given_to_the_outer_waters": 0, "hydrogen_bonds_taken_from_them": 6, "ωB97M-V_charge_on_them_e": -0.46, "ωB97M-V_chemical_potential_less_that_with_no_outer_waters_kJ_per_mol": -17.7}, {"hydrogen_bonds_given_to_the_outer_waters": 0, "hydrogen_bonds_taken_from_them": 5, "ωB97M-V_charge_on_them_e": -0.42, "ωB97M-V_chemical_potential_less_that_with_no_outer_waters_kJ_per_mol": -10.9}]}, {"species": "[Ni(C₂H₄NO₂)(H₂O)₄]⁺", "spin": "triplet", "spins_tried": ["triplet"], "ωB97M-V_⟨S²⟩": 2.003, "coordination_number": 6, "shape": "octahedral", "opposite_each_other": ["H₂O and H₂O", "H₂O and amine N of C₂H₄NO₂", "H₂O and carboxyl O of C₂H₄NO₂"], "bonds_to_the_centre": [{"donor": "carboxyl O of C₂H₄NO₂", "B3LYP-D4_lengths_Å": [2.033], "ωB97M-V_bond_orders": [0.2]}, {"donor": "amine N of C₂H₄NO₂", "B3LYP-D4_lengths_Å": [2.069], "ωB97M-V_bond_orders": [0.23]}, {"donor": "H₂O", "B3LYP-D4_lengths_Å": [2.11, 2.116, 2.123, 2.123], "ωB97M-V_bond_orders": [0.15, 0.15, 0.15, 0.15]}], "ωB97M-V_charges_e": {"Ni": 1.37, "C₂H₄NO₂": -0.72, "H₂O, on average": 0.09}, "ωB97M-V_spin_on_the_centre": 1.76, "most_positive_proton": {"on": "O", "ωB97M-V_charge_e": 0.434, "B3LYP-D4_bond_length_Å": 0.971}, "ωB97M-V_levels_eV": {"highest filled": -9.726, "lowest empty": 0.497}, "ωB97M-V_dipole_D": 16.74, "ωB97M-V_SMD_solvation_energy_kJ_per_mol": -411.3, "B3LYP-D4_zero_point_energy_kJ_per_mol": 442.3, "symmetry_number": 1, "searched": {"relaxations by the learned potential": 528, "constitutions ranked by DFT": 82, "forms that DFT began to relax": 11}, "B3LYP-D4_harmonic_wavenumbers_cm⁻¹": "24 41 52 88 91 96 108 118 128 136 147 150 156 184 238 259 284 317 331 341 434 436 444 451 463 508 551 567 577 581 582 604 728 911 939 1064 1075 1160 1311 1352 1398 1435 1577 1578 1581 1581 1590 1621 3070 3127 3492 3562 3749 3750 3750 3752 3823 3824 3824 3826", "B3LYP-D4_atoms_Å": "Ni 0.000 0.000 0.000; N -1.379 -0.849 -1.288; C -2.724 -0.446 -0.843; C -2.754 -0.080 0.644; O -1.629 0.164 1.205; O -3.856 -0.001 1.219; H -1.230 -0.590 -2.265; H -1.276 -1.865 -1.239; H -3.028 0.458 -1.393; H -3.480 -1.221 -1.041; O 1.640 -0.161 -1.318; O 1.321 0.876 1.401; O 0.480 -1.897 0.825; O -0.354 1.927 -0.815; H 1.680 -0.999 -1.807; H 2.498 -0.088 -0.869; H 1.316 0.429 2.263; H 1.109 1.803 1.596; H 1.385 -1.966 1.170; H -0.095 -2.114 1.577; H -0.813 2.520 -0.198; H 0.455 2.400 -1.068", "its_clusters_with_outer_waters": [{"hydrogen_bonds_given_to_the_outer_waters": 8, "hydrogen_bonds_taken_from_them": 6, "ωB97M-V_charge_on_them_e": 0.25, "B3LYP-D4_bonds_to_the_centre_Å": {"carboxyl O of C₂H₄NO₂": [2.046], "amine N of C₂H₄NO₂": [2.086], "H₂O": [2.115, 2.117, 2.125, 2.142]}, "ωB97M-V_chemical_potential_less_that_with_no_outer_waters_kJ_per_mol": -21.3}], "the_first_cluster's_B3LYP-D4_atoms_Å": "Ni 0.000 0.000 0.000; N -1.596 -0.945 -0.956; C -2.814 -0.173 -0.659; C -2.687 0.620 0.639; O -1.531 0.683 1.174; O -3.695 1.190 1.109; H -1.468 -1.036 -1.965; H -1.683 -1.892 -0.581; H -2.989 0.557 -1.462; H -3.710 -0.810 -0.594; O 1.515 -0.684 -1.312; O 1.387 1.148 1.160; O 0.288 -1.653 1.303; O -0.303 1.710 -1.206; H 1.666 -1.649 -1.140; H 2.365 -0.260 -1.042; H 1.419 0.786 2.079; H 0.998 2.054 1.217; H 0.665 -1.331 2.153; H -0.607 -2.041 1.530; H -0.123 2.516 -0.674; H 0.262 1.726 -2.011; O 1.176 -0.211 3.486; H 1.770 -0.305 4.246; H 0.310 0.135 3.828; O -1.882 3.273 4.791; H -1.154 3.810 5.143; H -2.605 3.377 5.430; O -3.562 -0.897 3.442; H -4.012 -0.311 2.810; H -2.803 -0.350 3.753; O -2.236 -5.173 2.854; H -2.834 -5.757 2.360; H -1.377 -5.622 2.821; O 3.674 0.499 -0.132; H 4.228 1.212 -0.483; H 2.978 0.925 0.424; O -2.143 -2.615 1.746; H -2.665 -2.035 2.350; H -2.180 -3.514 2.142; O 1.116 1.045 -3.459; H 1.966 1.450 -3.692; H 1.347 0.277 -2.893; O -2.454 3.601 2.046; H -2.935 2.779 1.804; H -2.298 3.527 3.011; O -1.323 0.698 3.861; H -1.492 1.583 4.250; H -1.397 0.823 2.880; O 4.432 -2.100 0.495; H 4.629 -2.174 1.441; H 4.240 -1.146 0.347; O 0.019 3.499 0.873; H -0.875 3.558 1.306; H 0.390 4.393 0.897; O 1.980 -3.167 -0.289; H 1.371 -2.804 0.393; H 2.874 -2.894 0.025"}], "run_times": ["a search by a learned potential (OrbMol-v2, with a cheap continuum), with single points by B3LYP-D4 in C-PCM water in PySCF, 4 runs (3 to 25 atoms): 18 to 636 s each on 8 vCPUs (AMD EPYC, Intel Xeon).", "relaxation of the likeliest forms by B3LYP-D4 in C-PCM water, in PySCF, 2 runs (19 atoms): 403 to 481 s each on 8 vCPUs (AMD EPYC).", "a search by a learned potential (OrbMol-v2, with a cheap continuum), with single points and forces by B3LYP-D4 in C-PCM water in PySCF, 3 runs (19 to 25 atoms): 189 to 1,146 s each on 8 vCPUs (AMD EPYC).", "relaxation of the likeliest forms by B3LYP-D4 in C-PCM water, in PySCF, 2 runs (3 to 9 atoms): 17 to 30 s each on 4 vCPUs (AMD EPYC).", "vibrations by B3LYP-D4 in C-PCM water, in PySCF, 2 runs (3 to 9 atoms): 5 to 64 s each on 4 vCPUs (AMD EPYC, Intel Xeon).", "def2-TZVPD single points in PySCF, in four functionals in SMD water, and in ωB97M-V also in C-PCM and a vacuum, 10 runs (3 to 25 atoms): 11 to 2,090 s each on 4 vCPUs (AMD EPYC).", "vibrations by B3LYP-D4 in C-PCM water, in PySCF, 2 runs (19 to 22 atoms): 258 to 492 s each on 16 vCPUs (AMD EPYC).", "a search of outer waters by a learned potential (OrbMol-v2, with a cheap continuum), 7 runs (45 to 58 atoms): 633 to 1,250 s each on 32 vCPUs (AMD EPYC, Intel Xeon).", "relaxation with outer waters by B3LYP-D4 in C-PCM water, in PySCF, 6 runs (45 to 55 atoms): 525 to 1,260 s each on 16 vCPUs (AMD EPYC, Intel Xeon).", "vibrations with outer waters by B3LYP-D4 in C-PCM water, in PySCF, 16 runs (45 to 58 atoms): 1,414 to 2,408 s each on 32 vCPUs (AMD EPYC, Intel Xeon).", "def2-TZVPD single points in PySCF, in three functionals in SMD water, 6 runs (45 to 55 atoms): 602 to 1,486 s each on 16 vCPUs (AMD EPYC, Intel Xeon).", "relaxation of the likeliest forms by B3LYP-D4 in C-PCM water, in PySCF (25 atoms): 952 s on 16 vCPUs (AMD EPYC).", "relaxation with outer waters by B3LYP-D4 in C-PCM water, in PySCF (58 atoms): 1,555 s on 32 vCPUs (AMD EPYC).", "def2-TZVPD single points in PySCF, in three functionals in SMD water (58 atoms): 1,233 s on 32 vCPUs (AMD EPYC)."]}